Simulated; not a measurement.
{"formula": "La2Pd3CuSn4", "space_group": "P-4m2", "property": "electric field gradients and quadrupole couplings", "method": {"name": "r²SCAN", "program": "our DFT code", "known_error": "In our tests on 74 crystals, 83 quadrupole couplings of various elements lay typically 10% from the measured ones, and within 25% four times in five, though small ones can be far off."}, "notes": ["The gradients are for atoms at rest. Vzz is the tensor's principal value of largest size. A coupling is the size of eQVzz/h, for the isotope's tabulated quadrupole moment Q (Stone, IAEA, INDC(NDS)-0833, 2021). A site's number counts its element's sites in the structure's order.", "Spin–orbit coupling is left out, which can move the gradients at and beside Sn. In our tests it moved some heavy elements' by next to nothing, and Bi's in Bi₂Se₃ by over half."], "caution": "Some of these results are doubtful; see the notes after them.", "structure": {"cell": {"a": 4.553, "c": 10.838}, "sites": [["La", "2g", 0, 0.5, 0.2397], ["Pd", "1a", 0, 0, 0], ["Pd", "2g", 0, 0.5, 0.6319], ["Cu", "1b", 0.5, 0.5, 0], ["Sn", "1c", 0.5, 0.5, 0.5], ["Sn", "1d", 0, 0, 0.5], ["Sn", "2g", 0, 0.5, 0.8745]], "relaxed_in": "r²SCAN", "starting_structure": "a calculated one from the Alexandria database"}, "values": {"sites": {"La": {"Vzz_1e21_V_per_m2": 4.74, "asymmetry": 0.33, "isotope": "139La", "quadrupole_coupling_size_MHz": 23.6, "highest_NQR_line_MHz": 5.01}, "Pd1": {"Vzz_1e21_V_per_m2": -0.72, "asymmetry": 0.0, "isotope": "105Pd", "quadrupole_coupling_size_MHz": 11.5, "highest_NQR_line_MHz": 3.45}, "Pd2": {"Vzz_1e21_V_per_m2": -1.12, "asymmetry": 0.3, "isotope": "105Pd", "quadrupole_coupling_size_MHz": 17.8, "highest_NQR_line_MHz": 5.26}, "Cu": {"Vzz_1e21_V_per_m2": -0.72, "asymmetry": 0.0, "Vzz_axis": "along c", "isotope": "63Cu", "quadrupole_coupling_size_MHz": 3.85, "highest_NQR_line_MHz": 1.93}, "Sn1": {"Vzz_1e21_V_per_m2": -14.0, "asymmetry": 0.0}, "Sn2": {"Vzz_1e21_V_per_m2": -13.3, "asymmetry": 0.0}, "Sn3": {"Vzz_1e21_V_per_m2": 2.85, "asymmetry": 0.75}}}, "ground_state": {"method": "r²SCAN", "program": "our DFT code", "energy_above_hull_meV_per_atom": 4, "magnetic_order": "none"}, "notes_on_the_results": {"notes": ["At Cu, a coarser mesh of k-points changes the gradient by 5%.", "By Löwdin's projections, Cu's d orbitals hold 9.74 electrons, and dxy + dx²−y² − (dxz + dyz)/2 − dz² is +0.01, with z along the axis of Vzz. These counts move charge from anions to cations, so they compare only between sites with like neighbours, and to about 0.03 electron. A positive imbalance makes Vzz more positive, but uneven p orbitals, which aren't counted, often outweigh it.", "The gradient at Pd1 and Pd2 is what is left of large parts that cancel. In our repeats of gradients over 0.3 × 10²¹ V/m² that passed our other checks, our DFT code's and VASP's sizes differed by over a quarter at 3 of 36 sites of Pd and 12 of 55 of Pt.", "At La, Pd1, Pd2, Sn1, Sn2 and Sn3, a coarser mesh of k-points may change the gradient by up to a quarter, or by 0.04 × 10²¹ V/m² where it is small."]}, "run_times": {"this_property": ["Our DFT code, r²SCAN single point with electric field gradients (10 atoms, 1,690 k-points): 38 s on 16 vCPUs (AMD EPYC).", "Our DFT code, r²SCAN single point with electric field gradients (10 atoms, 784 k-points): 61 s on 4 vCPUs (AMD EPYC).", "Our DFT code, r²SCAN single point (10 atoms, 384 k-points): 44 s on 4 vCPUs (AMD EPYC).", "Together these used 17 vCPU-minutes."]}}